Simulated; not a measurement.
{"formula": "TaMo6", "space_group": "R-3", "property": "plasma frequency and Fermi velocity", "method": {"name": "r²SCAN", "program": "The DFT code and BoltzTraP2 26.3.1", "known_error": "In our tests on 28 metals, its plasma frequencies missed the measured ones by 13% in the median and were mostly too high, most of all in the magnets Fe and FeSn, at 1.7 and 2.6 times the measured."}, "notes": ["BoltzTraP2 interpolated the bands from 8246 irreducible k-points. The sums over the Fermi surface are at 300 K, without spin–orbit coupling. The plasma frequency is Drude's, unscreened. All electrons are taken to have one mean free path λ, which isn't calculated. Correlations that make electrons heavier are left out."], "caution": "The crystal's structure or ground state is in some doubt; see the notes after the results.", "structure": {"cell": {"a": 11.837, "c": 2.757}, "sites": [["Ta", "3a", 0, 0, 0], ["Mo", "18f", 0.0478, 0.2396, 0.665]], "relaxed_in": "r²SCAN", "starting_structure": "a calculated one from the Alexandria database"}, "values": {"plasma_frequency_eV": 7.23, "rms_fermi_velocity_1e5_m_per_s": 8.13, "resistivity_times_mean_free_path_1e-16_ohm_m2": 8.08, "lowest_plasma_frequency_eV": 7.13, "highest_plasma_frequency_eV": 7.42, "resistivity_times_mean_free_path_along_best_axis_1e-16_ohm_m2": 7.41, "resistivity_times_mean_free_path_along_worst_axis_1e-16_ohm_m2": 8.46}, "ground_state": {"method": "r²SCAN", "program": "dft", "energy_above_hull_meV_per_atom": 22, "magnetic_order": "none"}, "notes_on_the_results": {"notes": ["The plasma frequency is 7.13 eV in the ab plane and 7.42 along c, with a root mean square of 7.23. On their own k-mesh, these sums have 0.48 states per eV and atom at the Fermi level.", "The resistivity times λ is 8.46 × 10⁻¹⁶ Ω m² in the ab plane and 7.41 along c, with a harmonic mean of 8.08.", "The remaining notes are on the crystal's structure and ground state.", "Another structure of this formula, one from Alexandria in space group I4/mmm, lies 21 meV per atom below the crystal."]}, "run_times": {"this_property": ["r²SCAN single point with band energies (7 atoms, 500 k-points, bands at 122 k-points): 17 s on 4 vCPUs (Intel Xeon).", "r²SCAN single point with band energies, 14 runs (7 atoms, 500 k-points): from 6 s (bands at 320 k-points) to 35 s (bands at 1,482 k-points) on 16 vCPUs, summing to 3.4 min.", "BoltzTraP2, band interpolation and Boltzmann transport, 4 runs (7 atoms, 9 bands): from 10 s (122 irreducible k-points) to 57 s (2,965 irreducible k-points) on 4 vCPUs (AMD EPYC), summing to 95 s.", "BoltzTraP2, band interpolation and Boltzmann transport (7 atoms, 9 bands, 8,246 irreducible k-points): 3.5 min on 32 vCPUs (AMD EPYC).", "Together these used 2.9 vCPU-hours."]}}